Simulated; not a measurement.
{"formula": "Ba2UMoO6", "space_group": "Fm-3m", "property": "orbital make-up of the electronic states", "method": {"name": "r²SCAN+U (U = 1 eV on uranium and 2.7 eV on Mo), with Löwdin's projections of the states", "program": "dft", "known_error": "We haven't tested it with a U on an f shell, and without a U another choice of orbitals often changes a share by 10 to 60% of itself, and typically moves a centre by 0.1 eV, or by 0.3 for an early metal's d and 0.7 for a metal's p."}, "notes": ["The DFT code projects the states on free atoms' orbitals, made orthogonal by Löwdin's method, and our own script averages over energy, so counts and shares are approximate.", "A shell's centre is the mean energy of the middle 80% of its filled states, over all its element's atoms, and its marks are the means around their 10% and 90% points. Its count includes its share of the bonds, so a formally empty shell has one too.", "What a shell has below the lowest energy that is counted, as in the 2s bands of N, O and F, is left out, so its count can be short.", "Energies are from the valence-band top, and states are counted down to −12 eV, or −17 for Ba 5p. A shell may have gaps between its marks, so its centre is a mean and needn't be a level. Weight in a distant band can pull a mark far out, and the centre too.", "The U lowers the filled states of the shell that it acts on and raises the empty ones, so these figures depend on its size.", "In reality the 5f states of U are much changed by spin–orbit coupling and by correlation, which are left out, so their figures are only a rough guide.", "The shares of the highest filled and the lowest empty state are means over any states that are degenerate with them. Those within 0.3 eV can differ, since a flatter band nearby can outweigh that state.", "The rest of the states lies in shells that aren't named, such as most elements' outer s, or in no orbital, as between the atoms. Most metals' empty p shells aren't projected on, so their neighbours' counts and shares take in part of that weight.", "The empty d shell of Ba is projected on for the shares, and not for the counts.", "The d shells of Ba and U are wide enough to take in part of the neighbours' states, so their weight in the filled states can be too high.", "These states are calculated without spin–orbit coupling, which would split Ba 5p.", "The remaining notes are on the crystal's structure and ground state.", "The ground state's moments on uranium are the spins alone, without the orbital moments that spin–orbit coupling brings. The real moments on uranium, and their order, may be quite different, or they may vanish.", "The gap in r²SCAN+U may be too narrow, but a U on Mo or W can also open a gap in a crystal that is really a metal.", "r²SCAN+U can choose the wrong magnetic order, or give one to a crystal that really has none."], "caution": "The crystal's structure or ground state is in some doubt; see the notes after the results.", "structure": {"cell": {"a": 8.518}, "sites": [["Ba", "8c", 0.25, 0.25, 0.25], ["U", "4a", 0, 0, 0], ["Mo", "4b", 0.5, 0.5, 0.5], ["O", "24e", 0.2516, 0, 0]], "relaxed_in": "r²SCAN+U (U = 1 eV on uranium and 2.7 eV on Mo)", "starting_structure": "a calculated one from the Alexandria database"}, "values": {"filled_shells": {"Ba 5p": {"electrons_per_atom": 5.9, "centre_eV": -12.82, "lower_mark_eV": -13.0, "upper_mark_eV": -12.2}, "U 6d": {"electrons_per_atom": 1.7, "centre_eV": -4.62, "lower_mark_eV": -5.7, "upper_mark_eV": -2.8}, "U 5f": {"electrons_per_atom": 2.6, "centre_eV": -2.27, "lower_mark_eV": -4.2, "upper_mark_eV": -0.6}, "Mo 4d": {"electrons_per_atom": 4.0, "centre_eV": -3.05, "lower_mark_eV": -5.6, "upper_mark_eV": -0.5}, "O 2p": {"electrons_per_atom": 4.9, "centre_eV": -3.73, "lower_mark_eV": -5.4, "upper_mark_eV": -2.3}}, "shares_within_0.3_eV_of_the_valence_band_top_percent": {"Mo 4d": 55, "O 2p": 39, "U 5f": 3, "Ba 5d": 2, "the rest": 2}, "shares_within_0.3_eV_of_the_conduction_band_bottom_percent": {"U 5f": 75, "Mo 4d": 11, "O 2p": 7, "Ba 5d": 3, "the rest": 5}, "shares_of_the_highest_filled_state_percent": {"Mo 4d": 55, "O 2p": 42, "Ba 5d": 1, "the rest": 1}, "shares_of_the_lowest_empty_state_percent": {"U 5f": 73, "Mo 4d": 16, "Ba 5d": 5, "O 2p": 4, "the rest": 3}}, "ground_state": {"method": "r²SCAN+U", "program": "dft", "energy_above_hull_meV_per_atom": 0, "magnetic_order": "antiferromagnetic"}, "notes_on_the_results": {"notes": ["The highest energy at which Ba 5p holds most of the states is −12.63 eV, and the next band begins 6.55 eV above that.", "The remaining notes are on the crystal's structure and ground state.", "The lowest calculated mixture of competing phases rests on the fitted energy of Mo, with which that metal's compounds are usually off by 0.1 eV for each of its atoms, and seldom by over 0.3. Alloys and other metal-rich compounds of Mo are left out in r²SCAN+U, and one of them might lower the mixture.", "The electrons with a U may settle in several states, and this is the lowest that a search found in this cell."]}, "run_times": {"this_property": ["r²SCAN+U single point with density of states, 2 runs (20 atoms, 48 k-points, 567-point k-mesh for the density of states, spin-polarised): 42 to 48 s each on 16 vCPUs.", "Of these, the runs added for the analysis of the shells (methods run: r²SCAN+U) used 11 vCPU-minutes.", "Of these, the runs added for the analysis of the band edges (methods run: r²SCAN+U) used 13 vCPU-minutes.", "A calculation may also rest on runs that weren't added for it."]}}